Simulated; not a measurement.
{"formula": "SrAgZn3", "space_group": "Cmcm", "property": "orbital make-up of the electronic states", "method": {"name": "r²SCAN, with Löwdin's projections of the states", "program": "our DFT code", "known_error": "In our tests on 61 crystals, our DFT code and VASP agreed within 0.05 eV on a centre and 1 point on a share nine times in ten, but another choice of orbitals often changes a share by 10 to 60% of itself, and typically moves a centre by 0.1 eV, or by 0.3 for an early metal's d and 0.7 for a metal's p."}, "notes": ["Our DFT code projects the states on free atoms' orbitals, made orthogonal by Löwdin's method, and our own script averages over energy, so counts and shares are approximate.", "A shell's centre is the mean energy of the middle 80% of its filled states, over all its element's atoms, and its marks are the means around their 10% and 90% points. Its count includes its share of the bonds, so a formally empty shell has one too.", "In our tests against measurement (in arXiv:1505.05245 and arXiv:2007.11150), r²SCAN put the d states of Zn and Cd 1.6 to 3.2 eV too high.", "Energies are from the Fermi level, and states are counted down to −12 eV, or −17 for Zn 3d. A shell may have gaps between its marks, so its centre is a mean and needn't be a level. Weight in a distant band can pull a mark far out, and the centre too.", "Densities of states are of both spins, and are converged to about 5%, except beside narrow peaks and in dips. Those at the Fermi level are averaged over about 0.1 eV, so beside a steep edge they take in its tail.", "The empty d shell of Sr is projected on for the shares, and not for the counts.", "The d shell of Sr is wide enough to take in part of the neighbours' states, so its weight at the Fermi level can be too high."], "caution": "Some of these results are doubtful; see the notes after them.", "values": {"filled_shells": {"Ag 4d": {"electrons_per_atom": 9.9, "centre_eV": -5.07, "lower_mark_eV": -5.9, "upper_mark_eV": -4.5}, "Zn 3d": {"electrons_per_atom": 10.0, "centre_eV": -7.43, "lower_mark_eV": -7.9, "upper_mark_eV": -7.0}}, "states_at_the_fermi_level_per_eV_per_atom": 0.55, "mean_states_per_eV_per_atom_in_ranges_from_the_fermi_level": {"−1.5 to 0 eV": 0.38, "−0.3 to 0 eV": 0.53, "0 to 0.3 eV": 0.53, "0 to 1.5 eV": 0.4}, "shares_at_the_fermi_level_percent": {"Sr 4d": 37, "Ag 4d": 2, "Zn 3d": 1, "the rest": 61}, "states_at_the_fermi_level_per_eV_per_atom_of_its_element": {"Sr 4d": 1.01, "Ag 4d": 0.043, "Zn 3d": 0.006}}, "structure": {"cell": {"a": 6.392, "b": 10.578, "c": 6.176}, "sites": [["Sr", "4c", 0, 0.2351, 0.25], ["Ag", "4c", 0, 0.8964, 0.25], ["Zn", "4c", 0, 0.647, 0.25], ["Zn", "8e", 0.2924, 0, 0]], "relaxed_in": "r²SCAN", "starting_structure": "a calculated one from the Alexandria database"}, "ground_state": {"method": "r²SCAN", "program": "our DFT code", "energy_above_hull_meV_per_atom": 41, "magnetic_order": "none"}, "notes_on_the_results": {"notes": ["Within 1.5 eV of the Fermi level the density of states, per eV and atom and averaged over about 0.1 eV, is highest (0.56) at −0.05 eV. It stays above half of that from −1.38 to +0.93 eV. Within 1.5 eV of the Fermi level it is lowest (0.21) at the lower end of that range.", "The rest of the states lies in shells that aren't named, such as most elements' outer s, or in no orbital, as between the atoms. At the Fermi level it is so large that the named shells are a poor description. Most metals' empty p shells aren't projected on, so their neighbours' counts and shares take in part of that weight."]}, "run_times": {"this_property": ["Our DFT code, r²SCAN single point with density of states, 2 runs (10 atoms, 294 k-points, 1,584-point k-mesh for the density of states): 27 s each on 16 vCPUs (AMD EPYC).", "Of these, the runs added for the analysis of the shells (methods run: r²SCAN) used 7.2 vCPU-minutes.", "Of these, the runs added for the analysis of the Fermi level (methods run: r²SCAN) used 7.2 vCPU-minutes.", "A calculation may also rest on runs that weren't added for it."]}}